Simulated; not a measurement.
{"molecule": "PO2F", "what": "The cross section and rate for the ionisation of fluorodioxophosphorus by electrons, with its polarisability, in the gas", "formula": "FO2P", "about": "Each species is calculated as one molecule in vacuum, in its lowest form found. Molecules are chosen to fill series, and some have never been made.", "series": ["The ions of MO2F, in the gas", "The ions of PO2X, in the gas", "The ions of POₙF, in the gas"], "method": {"structure": "The lowest form found of the neutral, a singlet, from starts that the learned potential OrbMol-v2 proposed. It was relaxed in ωB97X-D3(BJ), in PySCF.", "cross_section": "The binary-encounter-Bethe (BEB) model of Kim and Rudd (Phys. Rev. A 50, 3954), a formula with no fitted constant, on the binding and kinetic energies of Hartree–Fock orbitals from PySCF 2.15.1. Those are in def2-TZVP. The level with the largest share (100%) of the orbital that ωB97X-D3(BJ)'s ion lacks is moved to ωB97M-V's vertical ionisation energy, as is any that lies above that, and the others keep Hartree–Fock's energies, which are often too deep. The rates depend strongly on those levels, so they're rougher than the peak. It's the total over all the ions that a collision gives, but leaves out excitation followed by autoionisation. Orbitals of like energies are listed together. Atoms beyond Ne have that basis uncontracted, and SBKJC core potentials, after Huo and Kim (Chem. Phys. Lett. 319, 576). Ionisation from those cores is left out.", "on_G₀W₀'s_levels": "The same sum, on ωB97X-D3(BJ)'s orbitals in that basis, with their binding energies from PySCF's G₀W₀ (density-fitted, by analytic continuation), and with no level moved. Each estimates a band of the photoelectron spectrum, without spin–orbit coupling, though beyond about 20 eV a real band often breaks up into satellites. Levels that DFT puts deeper than 40 eV only keep DFT's energies, and are marked so. A level's make-up is Löwdin's, in the free atoms' orbitals.", "dipole_and_polarisability": "ωB97M-V without its VV10 term, in PySCF, with all electrons in x2c-TZVPPall and diffuse functions. The polarisability is the electronic part alone, from the dipole in small static fields."}, "checks_against_measurements": ["On 13 measured peak cross sections of main-group molecules (etchants, CO2 and halides of Si, Ga, Ge and Sn), BEB on Hartree–Fock's levels is off by a mean of 1.54 Å² (20.6%), and it misses the limits that were set beforehand (20% in values, 50% in their differences, and 85% of those with the right sign). Its mean signed error is -9.8%, and its largest is 3.71 Å². Its differences between related molecules are 38% off, and 10 of the 11 that are clearly not zero have the right sign. On those 13, BEB on G₀W₀'s levels is off by 22.7%, and misses the limits too. On 7 more (alcohols, oxides of nitrogen and C2H2), which are too few to judge, the two are off by 12.5% and 20.6%, or 16.1% and 19.5% with a rough value for SiMe4.", "The rates, and the cross sections away from the peak, aren't checked.", "On 240 measured photoelectron bands up to 20 eV, of 50 small closed-shell molecules with no metal (matched in order), G₀W₀ is off by a mean of 0.24 eV (1.6%) and at most 1.0 eV, which passes the limit of 3% that was set beforehand. On 58 measured first bands of closed shells, many with heavy atoms, G₀W₀ is off by a mean of 0.15 eV (1.3%) and at most 0.5 eV, which passes the limit of 3% that was set beforehand. Radicals' aren't checked.", "On 16 measured polarisabilities (of hydrides, halides, three metallocenes and OsO4), ωB97M-V is off by a mean of 0.31 Å³ (3.6%), which passes the limit of 6% that was set beforehand, as do its trends. It had no case like this one, so this counts as unchecked."], "vertical_ionisation_energy_eV": {"ωB97M-V": 13.12, "PBE0-D3(BJ)": 12.9, "r²SCAN-D4": 12.66, "B2GP-PLYP-D3(BJ)": 13.2, "CCSD(T)": 13.17}, "Hartree–Fock_orbitals_[binding_eV,kinetic_eV,electrons]": [[14.7, 57.3, 2], [14.7, 64.4, 2, "moved to the ionisation energy"], [16.1, 59.2, 2], [16.6, 50.1, 2], [17.3, 65.2, 2], [19.5, 60.4, 2], [21.3, 78.4, 4], [24.2, 72.5, 2], [37.3, 73.9, 2], [38.7, 66.2, 2], [46.7, 99.5, 2], [560.8, 794.5, 4], [718.5, 1013.4, 2]], "BEB_cross_section_Å²": {"15 eV": 0.0969, "20 eV": 0.795, "30 eV": 2.53, "50 eV": 4.45, "70 eV": 5.24, "100 eV": 5.56, "200 eV": 4.98, "500 eV": 3.21, "1000 eV": 2.02}, "its_peak": {"eV": 106, "Å²": 5.57}, "BEB_rate_coefficient_for_Maxwellian_electrons_m³_per_s": {"kT = 2 eV": {"value": 1.9e-17, "with_the_methods'_highest_and_lowest_ionisation_energies": [1.8e-17, 2.2e-17]}, "kT = 3 eV": {"value": 2.8e-16, "with_the_methods'_highest_and_lowest_ionisation_energies": [2.8e-16, 3.1e-16]}, "kT = 5 eV": {"value": 3.1e-15, "with_the_methods'_highest_and_lowest_ionisation_energies": [3e-15, 3.2e-15]}, "kT = 10 eV": {"value": 2.4e-14, "with_the_methods'_highest_and_lowest_ionisation_energies": [2.4e-14, 2.5e-14]}}, "on_G₀W₀'s_levels": {"G₀W₀_levels_[binding_eV,kinetic_eV,electrons,make-up]": [[13.2, 67.1, 2, "92% O 2p"], [13.7, 59.9, 2, "96% O 2p"], [14.6, 60.3, 2, "81% O 2p"], [15.4, 55.0, 2, "61% O 2p, 20% P 3p"], [15.7, 68.2, 2, "78% O 2p"], [17.6, 62.3, 2, "60% O 2p"], [18.9, 74.9, 4, "80% F 2p"], [21.9, 74.1, 2, "66% F 2p"], [32.0, 75.2, 2, "70% O 2s, 24% P 3p"], [33.2, 66.5, 2, "65% O 2s"], [40.5, 98.3, 2, "81% F 2s"], [524.1, 793.8, 4, "100% O 1s", "DFT's"], [676.4, 1012.8, 2, "100% F 1s", "DFT's"]], "BEB_cross_section_Å²": {"15 eV": 0.143, "20 eV": 1.12, "30 eV": 3.11, "50 eV": 5.23, "70 eV": 6.05, "100 eV": 6.34, "200 eV": 5.6, "500 eV": 3.58, "1000 eV": 2.25}, "its_peak": {"eV": 102, "Å²": 6.34}, "BEB_rate_coefficient_for_Maxwellian_electrons_m³_per_s": {"kT = 2 eV": 2.7e-17, "kT = 3 eV": 4e-16, "kT = 5 eV": 4e-15, "kT = 10 eV": 3e-14}, "agreement": "Its first level, at 13.24 eV, is 1% above ωB97M-V's vertical ionisation energy. Its peak is 14% above that on Hartree–Fock's levels, and its rate at kT = 3 eV is 39% above theirs."}, "in_ωB97M-V": {"dipole_moment_D": 1.33, "mean_polarisability_Å³": 4.07}, "atoms_in_ωB97X-D3(BJ)_Å": "P 0.000 0.000 0.000; O -0.269 -1.370 -0.377; O -0.380 1.301 -0.504; F 0.913 0.098 1.238", "run_times": ["ωB97X-D3(BJ) relaxations of a neutral species, with its vibrations, and its single points in four functionals and with spin–orbit coupling, and its ions at that structure, its Hartree–Fock orbitals and its dipole in small fields, in PySCF (4 atoms): 215 s on 4 vCPUs (AMD EPYC).", "ωB97X-D3(BJ) single points of a neutral and its cation, with the neutral's Hartree–Fock orbitals and G0W0 levels, in PySCF (4 atoms): 24 s on 4 vCPUs (AMD EPYC)."]}